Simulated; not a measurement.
{"formula": "C13H12Cl2N4OS", "space_group": "P-1", "property": "spin–orbit splittings at the band edges", "method": {"name": "r²SCAN with spin–orbit coupling", "program": "dft", "known_error": "In our tests on 11 semiconductors with no atom heavier than tellurium, r²SCAN's split-off energies were typically 5% under the measured ones (in Carrier and Wei, arXiv:cond-mat/0403409), while its gaps are usually too narrow, and its spin splittings have had only one test against measurement (Sakano et al., arXiv:1205.3005)."}, "notes": ["The bands, and so the gap, were made self-consistent with spin–orbit coupling, with no atom moved.", "The crystal has an inversion, which with time reversal keeps every level twofold, so no band's spins are split.", "Coordinates of k are in the reciprocal axes of the conventional cell.", "The remaining notes are on the crystal's structure and ground state.", "In a crystal of molecules, the gap in r²SCAN+rVV10 was typically 35 to 45% narrower than by G₀W₀ in our tests."], "values": {"r²SCAN_gap_without_the_coupling_eV": 2.97, "r²SCAN_gap_with_the_coupling_eV": 2.97, "valence_top_at": "near k = (0.29, 0.25, −0.21)", "conduction_bottom_at": "zone-boundary point k = (0, 0.5, 0)", "valence_spin_splitting_meV": 0, "valence_spin_splitting_coefficient_α_eV_Å": 0, "conduction_spin_splitting_meV": 0, "conduction_spin_splitting_coefficient_α_eV_Å": 0}, "structure": {"cell": {"a": 8.157, "b": 8.35, "c": 10.716, "alpha": 93.06, "beta": 105.27, "gamma": 101.51}, "sites": [["C", "2i", 0.0068, 0.3289, 0.1775], ["C", "2i", 0.033, 0.8428, 0.8295], ["C", "2i", 0.0539, 0.9559, 0.342], ["C", "2i", 0.1009, 0.5876, 0.9031], ["C", "2i", 0.0964, 0.0769, 0.2506], ["C", "2i", 0.1872, 0.9292, 0.9195], ["C", "2i", 0.2494, 0.6777, 0.995], ["C", "2i", 0.2429, 0.4337, 0.6041], ["C", "2i", 0.2952, 0.8482, 1.0038], ["C", "2i", 0.3696, 0.7266, 0.7012], ["C", "2i", 0.3554, 0.8962, 0.3435], ["C", "2i", 0.3806, 0.5873, 0.6067], ["C", "2i", 0.4494, 0.8924, 0.6769], ["H", "2i", 0.0692, 0.4546, 0.8964], ["H", "2i", 0.0854, 0.0891, 0.6738], ["H", "2i", 0.1121, 0.0163, 0.4416], ["H", "2i", 0.1246, 0.3955, 0.249], ["H", "2i", 0.1144, 0.4641, 0.5798], ["H", "2i", 0.2332, 0.7268, 0.6924], ["H", "2i", 0.2651, 0.3904, 0.7014], ["H", "2i", 0.341, 0.2636, 0.5413], ["H", "2i", 0.3577, 0.6239, 0.5083], ["H", "2i", 0.4119, 0.9167, 0.0753], ["H", "2i", 0.4305, 0.7069, 0.8015], ["H", "2i", 0.511, 0.5614, 0.6334], ["O", "2i", 0.2365, 0.3074, 0.5086], ["N", "2i", 0.2515, 0.1292, 0.2411], ["N", "2i", 0.3685, 0.0076, 0.6341], ["N", "2i", 0.3757, 0.0537, 0.3089], ["N", "2i", 0.4921, 0.1421, 0.6213], ["S", "2i", 0.1494, 0.7787, 0.3261], ["Cl", "2i", 0.243, 0.1422, 0.9346], ["Cl", "2i", 0.3783, 0.5746, 0.1019]], "relaxed_in": "r²SCAN+rVV10", "starting_structure": "a measured one from the Crystallography Open Database"}, "ground_state": {"method": "r²SCAN+rVV10", "program": "dft", "energy_above_hull_meV_per_atom": 348, "magnetic_order": "none"}, "notes_on_the_results": {"notes": ["Without the coupling, neither edge is a threefold level that lies clear of the other bands, so no split-off energy is given.", "The remaining notes are on the crystal's structure and ground state.", "Its volume ends 7% smaller than in the measured structure from which it began. The calculation leaves out thermal and zero-point expansion."]}, "run_times": {"this_property": ["r²SCAN single point, 2 runs (66 atoms): 18 s (72 k-points) and 22 s (18 k-points) on 16 vCPUs.", "r²SCAN single point with band energies, 2 runs (66 atoms, 18 k-points): 14 s (bands at 22 k-points) and 55 s (bands at 70 k-points) on 16 vCPUs (Intel Xeon).", "r²SCAN+SOC single point with band energies (66 atoms, 18 k-points, with a search for the band edges over many further k-points): 46 s on 16 vCPUs (Intel Xeon).", "Together these used 41 vCPU-minutes."]}}